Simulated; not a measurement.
{"step": "Ta(N(CH3)2)4(NH3)* → Ta(N(CH3)2)3(NH3)* + N(CH3)2*", "face": "ε-TaN(10-11)", "about": "Part of a network of reactions for the thermal atomic layer deposition of TaN on itself. The slab was cut from the crystal at rev-vdW-DF2's lattice (a = 5.210, c = 2.913 Å), and is 9.2 Å thick, with its lowest 58% of atoms held and N outermost. In rev-vdW-DF2 it had the lowest surface energy of 12 endings with the film's own formula, of 4 low-index faces that aren't polar, each in its smallest cell. In rev-vdW-DF2's tests of this slab with Cl, CO and an adatom, a finer k-mesh than the energies' moved an energy of adsorption by up to 0.02 eV (0.7%), a wider cell (where the site was the same) by 0.006 eV (0.3%), and more held layers by 0.03 eV (1.1%), where the percentages are of those energies' mean size. Vibrations are taken on a rigid slab, so by the reduced mass the stretch of a bond to one of its N, other than H's, can be a quarter or more too low. The film is taken to be this form of the crystal, though it may grow in another, or be amorphous.", "method": "Plane-wave PAW DFT in our DFT code. rev-vdW-DF2 made the structures and vibrations, from starts that learned potentials proposed, and r²SCAN+rVV10, optB88-vdW and RPBE are single points on those structures. optB88-vdW is close kin to rev-vdW-DF2, so their agreement shows little, and RPBE has no dispersion, so it binds large fragments too weakly. A star marks what is adsorbed. Each fragment is alone in its cell on a clean face, where a film that grows is crowded and rough. Energies are electronic, with no zero-point energy unless they say so. The slab is Ta84N84, with its lowest 98 atoms held, in a cell of 1.96 nm² by 27.5 Å, with a dipole correction. Its k-mesh is 2×2 shifted for structures and 2×2 shifted for energies, which are extrapolated from a Gaussian smearing of 0.2 eV. Each energy had a search for lower electronic states. rev-vdW-DF2's also tested for a magnet, and the other methods have spin only where it found one. Wavenumbers are with the slab held still, so by the reduced mass the stretch of a bond to one of its atoms is too low, by up to about half where that atom is much the lighter. Reactants and products are each at their lowest found, and apart, from runs that aren't among those timed here. Atoms count as bonded within 1.22 times the sum of their covalent radii plus 0.1 Å, and hollows of different stacking aren't told apart.", "search": "The learned potential PET-MAD began 36 scans and 80 guesses with the bonds half made, and refined the lowest, which it also tried at 24 other places. Another learned potential climbed from 32 copies of the lowest tops. DFT tried 4 of the lowest paths, and a lower one may exist. Moves between sites and conformers are taken to be faster than the step. One calculator jumped between all these structures, which is the likely cause of any warning on its trajectory's energy.", "known_errors": ["Against 15 barriers of small molecules on Ru, Rh, Ir and NiAl, derived from measurements (three are those of functionals that match molecular beams, one of them RPBE), the mean absolute error was 0.41 eV (46% of the mean size) in rev-vdW-DF2, 0.50 (55%) in r²SCAN+rVV10, 0.35 (39%) in optB88-vdW and 0.16 (18%) in RPBE. On average rev-vdW-DF2 put the 7 from the gas 0.56 eV (77%) too low, the 5 splittings on the surface 0.29 eV (31%) too low and the 3 recombinations 0.28 eV (22%) too high. In rev-vdW-DF2, 29 differences between them of over 0.2 eV (0.87 on average) were 58% off, and 86% had the right sign. So rev-vdW-DF2 missed our pass mark (0.2 eV and 25%, with differences under 50% off and 85% right in sign). RPBE met it. Trends between faces are barely tested. No measured case had a halogen, a precursor or a large ligand, or was on Mo or a silicide.", "In all 26 whole reactions that were checked against tabulated enthalpies (of metal halides, carbonyls and RuO₄), all four methods put the way from the gaseous precursor to the film too far uphill, by a mean 1.6 to 1.9 eV a molecule (47% to 57% of the mean size). Their spread doesn't show this error, and how it's shared among the steps is unknown.", "A random 162 steps were searched again on PET-MAD alone, about three times as hard and from another seed. In rev-vdW-DF2 its top was over 0.1 eV lower (about 14% of a typical barrier) in 24, and that much higher in 11. Only 10 of the lower ones were converged saddles that lead to the products, and those were at most 0.5 eV lower.", "As a test of the program alone, VASP made r²SCAN+rVV10 single points on the same structures for 1099 steps of smaller fragments without spin. Its barriers differed from our DFT code's by a mean 0.004 eV (0.6% of their mean size), and by at most 0.03."], "outcome": "The top is a saddle that was converged on DFT's forces, with a negative curvature along its mode. DFT relaxations from its two sides gave the structures before and after it. Those could stop at 0.05 eV/Å, so either may be a shelf and no true minimum.", "top_above_the_reactants_eV": {"rev-vdW-DF2": 0.35, "r²SCAN+rVV10": 0.41, "optB88-vdW": 0.31, "RPBE": 0.03, "range": "0.38 eV, 138% of their mean size (0.10 eV without RPBE)"}, "reaction_energy_eV": {"rev-vdW-DF2": -2.26, "r²SCAN+rVV10": -2.33, "optB88-vdW": -2.3, "RPBE": -2.52, "range": "0.26 eV, 11% of their mean size (0.07 eV without RPBE)", "signs": "agree"}, "rates": {"about": "By transition-state theory, at kT/h over the highest in free energy of the top and the two sides, with no tunnelling, diffusion or count of equivalent paths. Where two fragments meet, a constant is per site, and is to be multiplied by both coverages. The adsorbate's atoms vibrate harmonically on a rigid slab, with imaginary modes and those under 50 cm⁻¹ raised to that, which understates the entropy of what is loosely bound.", "°C": [200, 300, 400], "forward": {"rev-vdW-DF2_zero_point_change_to_the_top_eV": -0.06, "rev-vdW-DF2_prefactor_over_the_top_at_300_°C_per_s": "5.7e+13", "log10_rate_constant_per_s": {"rev-vdW-DF2": [10.7, 11.3, 11.7], "r²SCAN+rVV10": [10.0, 10.7, 11.2], "optB88-vdW": [11.1, 11.6, 12.0], "RPBE": [13.0, 13.1, 13.1], "range": [3.0, 2.4, 1.9], "range_without_RPBE": [1.1, 0.9, 0.8]}}, "backward": {"rev-vdW-DF2_zero_point_change_to_the_top_eV": -0.08, "rev-vdW-DF2_prefactor_over_the_top_at_300_°C_per_s": "7.1e+12", "log10_rate_constant_per_s": {"rev-vdW-DF2": [-14.0, -9.3, -6.0], "r²SCAN+rVV10": [-15.5, -10.5, -7.0], "optB88-vdW": [-14.0, -9.3, -6.0], "RPBE": [-14.5, -9.8, -6.5], "range": [1.5, 1.2, 1.0], "range_without_RPBE": [1.5, 1.2, 1.0]}}}, "in_rev-vdW-DF2": {"apart": {"Ta(N(CH3)2)4(NH3)*": "Ta to 1 N and 2 Ta; N to 1 Ta (×2); C to 1 Ta; H to 1 Ta", "Ta(N(CH3)2)3(NH3)*": "Ta to 1 N and 4 Ta; N to 1 Ta (×2)", "N(CH3)2*": "N to 1 Ta"}, "along_the_path": {"before": {"eV_against_the_top_on_the_structures_mesh": -0.03, "parting_Ta1–N33_Å": 2.44, "bonded": "Ta to 1 N and 2 Ta; C to 1 Ta; H to 1 Ta; N to 1 Ta"}, "top": {"eV_against_the_top_on_the_structures_mesh": 0.0, "parting_Ta1–N33_Å": 2.75, "bonded": "Ta to 1 N and 2 Ta; C to 1 Ta; H to 1 Ta; N to 1 Ta"}, "after": {"eV_against_the_top_on_the_structures_mesh": -0.56, "parting_Ta1–N33_Å": 4.21, "bonded": "Ta to 1 N and 2 Ta; C to 1 Ta; H to 1 Ta (×3); N to 1 Ta (×2)"}}, "at_the_top": {"bonds_to_the_slab_Å": {"Ta1–N(s)": [2.05], "Ta1–Ta(s)": [3.29, 3.34], "C16–Ta(s)": [2.62], "H17–Ta(s)": [2.14], "N33–Ta(s)": [2.12]}, "own_bonds_Å": {"Ta1–N6": 2.06, "C2–N6": 1.45, "N6–C7": 1.46, "Ta1–N15": 2.03, "C11–N15": 1.47, "N15–C16": 1.45, "Ta1–N24": 2.06, "C20–N24": 1.47, "N24–C25": 1.46, "C29–N33": 1.48, "N33–C34": 1.48, "Ta1–N38": 2.35}, "bader_charge_e": 0.26, "bader_charges_e": {"Ta1": 2.41, "C2": 0.35, "N6": -1.11, "C7": 0.33, "C11": 0.32, "N15": -1.09, "C16": 0.24, "C20": 0.32, "N24": -1.16, "C25": 0.32, "C29": 0.3, "N33": -1.17, "C34": 0.3, "N38": -1.09}, "work_function_eV": {"clean": 4.27, "with_it": 3.17}, "d_band_centre_of_the_bonded_atoms_when_clean_eV": 0.84, "largest_move_of_a_slab_atom_Å": 0.17, "wavenumbers_cm-1": "55i 36 48 58 71 85 102 112 116 133 136 157 170 172 177 191 203 206 212 213 218 233 235 238 254 277 280 286 301 310 315 330 336 350 353 385 395 413 462 509 532 543 558 603 680 901 927 935 943 998 1000 1010 1029 1041 1060 1061 1070 1079 1084 1089 1106 1111 1113 1115 1134 1183 1190 1216 1217 1242 1332 1367 1377 1382 1384 1388 1394 1397 1399 1405 1411 1414 1421 1428 1433 1436 1442 1443 1445 1448 1451 1455 1460 1548 1563 1580 2500 2663 2803 2839 2849 2850 2860 2870 2880 2883 2889 2895 2899 2900 2917 2919 2925 2949 2983 3050 3056 3071 3082 3086 3092 3357 3430", "structure_Å": "Ta1 0.00 0.00 2.13; C2 -1.39 -1.02 4.85; H3 -1.28 -2.04 5.27; H4 -2.32 -1.00 4.27; H5 -1.53 -0.34 5.72; N6 -0.23 -0.62 4.08; C7 0.91 -0.63 5.00; H8 0.72 0.05 5.85; H9 1.08 -1.64 5.42; H10 1.83 -0.30 4.51; C11 -0.48 2.46 3.90; H12 -0.86 1.63 4.51; H13 -1.31 3.15 3.65; H14 0.24 3.03 4.50; N15 0.16 1.95 2.67; C16 0.74 3.09 1.99; H17 1.59 2.71 1.33; H18 1.21 3.80 2.69; H19 -0.03 3.70 1.44; C20 3.02 0.74 2.56; H21 3.85 0.86 1.84; H22 2.58 1.73 2.73; H23 3.49 0.41 3.51; N24 2.05 -0.24 2.09; C25 2.72 -1.54 2.14; H26 2.15 -2.32 1.63; H27 2.92 -1.84 3.19; H28 3.71 -1.50 1.63; C29 -0.23 -3.44 2.33; H30 -0.70 -4.44 2.31; H31 -0.11 -3.14 3.39; H32 0.75 -3.52 1.87; N33 -1.09 -2.47 1.62; C34 -2.46 -2.72 2.10; H35 -2.80 -3.72 1.77; H36 -3.18 -2.00 1.69; H37 -2.52 -2.70 3.20; N38 -2.29 0.48 2.32; H39 -2.58 0.89 1.40; H40 -2.50 1.18 3.04; H41 -2.94 -0.30 2.47; Ta(s) 1.46 0.24 -0.81; Ta(s) -0.87 -1.97 -0.43; N(s) -0.41 0.01 0.12; Ta(s) 1.14 3.64 -0.54"}}, "notes": ["Whatever has over nine atoms other than H is in a wider cell than the rest. Each energy is taken against its own cell's clean slab."], "run_times": ["a search for a fragment's poses with the learned potential PET-MAD (209 atoms): 3,373 s on 16 vCPUs (Intel Xeon).", "a search for a step's saddles with the learned potential PET-MAD (209 atoms): 6,627 s on 16 vCPUs (AMD EPYC).", "rev-vdW-DF2 search for a saddle and its ends in our DFT code, with the learned potential PET-MAD choosing the steps, 2 runs (209 atoms): 4,845 to 19,339 s each on 16 vCPUs (AMD EPYC, Intel Xeon).", "rev-vdW-DF2 relaxation of a slab in our DFT code (168 atoms): 202 s on 16 vCPUs (Intel Xeon).", "a run of our DFT code that needed more memory, 2 runs (168 to 209 atoms): 312 to 457 s each on 16 vCPUs (AMD EPYC).", "rev-vdW-DF2 single point on a slab in our DFT code, with a search for lower electronic states, 2 runs (168 to 209 atoms): 530 to 890 s each on 32 vCPUs (AMD EPYC).", "r²SCAN+rVV10 single point on a slab in our DFT code, with a search for lower electronic states, 2 runs (168 to 209 atoms): 768 to 1,000 s each on 16 vCPUs (AMD EPYC, Intel Xeon).", "optB88-vdW single point on a slab in our DFT code, with a search for lower electronic states, 2 runs (168 to 209 atoms): 211 to 496 s each on 16 vCPUs (AMD EPYC, Intel Xeon).", "RPBE single point on a slab in our DFT code, with a search for lower electronic states, 2 runs (168 to 209 atoms): 348 to 431 s each on 16 vCPUs (Intel Xeon).", "rev-vdW-DF2 single point on a slab in our DFT code, with a search for lower electronic states (168 atoms): 192 s on 16 vCPUs (AMD EPYC).", "searches for saddles and their ends with a learned potential, and not DFT (209 atoms): 63 s on one shared H100.", "rev-vdW-DF2 force constants of an adsorbate by finite differences in our DFT code, 7 runs (209 atoms): 3,379 to 13,636 s each on 16 vCPUs (AMD EPYC, Intel Xeon)."]}